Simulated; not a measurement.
{"formula": "Li2SrNpBr8", "space_group": "P-1", "property": "relaxed structure and formation energy", "method": {"name": "r²SCAN+U (U = 1 eV on Np)", "program": "dft", "known_error": "On 18 oxides and halides of Np and Pu in our tests, each left out of the fit of its elements' energies, it missed measured formation enthalpies by 0.04 eV per atom on average, but, partly against estimated enthalpies, it put some halides 0.05 to 0.27 too low."}, "notes": ["A learned potential took the relaxation's first steps, and DFT finished it. No distortion of lower symmetry was looked for, except any that an order of spins or orbitals brings, so the crystal may be unstable against one.", "The values with spin–orbit coupling rest on a further run, with no atom moved and the spins started along c. All the others leave it out.", "The hull is built from a list of measured and predicted phases of these elements, in the same method. Most of those were relaxed by a learned potential and then loosely by DFT, which in a few left the potential's cell as it was.", "The energies of the metals with a U, and of O₂, F₂ and Cl₂, each have a shift that is fitted to measured formation enthalpies.", "In our tests on halides, partly against estimated enthalpies, the method favoured trivalent Np too much, by up to 0.25 eV per atom, which bears on the energy above the hull.", "A label such as Br1 counts that element's sites, in the structure's order.", "Our list of phases has no other structure of this formula, so none was compared.", "The moments on neptunium are the spins alone, without the orbital moment, which opposes the spin and is usually as large or larger. The real moments on neptunium, and their order, may be quite different, or they may vanish.", "Neptunium has no stable isotope, so this crystal is radioactive.", "The formation energy isn't corrected for spin–orbit coupling.", "In our tests on NpO₂ and PuO₂, the gap in r²SCAN+U was 0.9 to 1.4 eV too narrow (against the measured gaps in McCleskey et al., J. Appl. Phys. 113, 013515, 2013).", "r²SCAN+U can choose the wrong magnetic order, or give one to a crystal that really has none."], "caution": "Some of these results are doubtful; see the notes after them.", "values": {"formation_energy_eV_per_atom": -1.835, "energy_above_hull_meV_per_atom": 39, "band_gap_eV": 1.97, "gap_is_direct": false, "least_direct_gap_eV": 1.99, "density_g_per_cm3": 4.01, "volume_Å3_per_atom": 33.73, "magnetic_order": "ferromagnetic", "kind_of_order_is_decided_in_this_method": false, "net_moment_μB_per_formula_unit": 3.0, "band_gap_with_spin_orbit_eV": 1.9, "dimensions_of_bonding": 3, "is_polar": false, "nearest_neighbours_Å": {"Li–Br": 2.5, "Np–Br": 2.74, "Sr–Br": 3.0}, "neighbours": {"Li": "4 Br (2 at 2.50, 1 at 2.55 and 1 at 2.66 Å) [LiBr₄ tetrahedron, angles 99 to 127°]", "Sr": "6 Br (2 at 3.00, 2 at 3.08 and 2 at 3.14 Å) [SrBr₆ octahedron, angles 77 to 103°]", "Np": "6 Br (2 at 2.74, 2 at 2.77 and 2 at 2.84 Å) [NpBr₆ octahedron]", "Br1": "1 Li at 2.66 Å, 1 Np at 2.84 Å and 1 Sr at 3.14 Å", "Br2": "1 Np at 2.77 Å and 1 Sr at 3.08 Å", "Br3": "1 Li at 2.55 Å and 1 Np at 2.74 Å", "Br4": "2 Li at 2.50 Å (81° apart) and 1 Sr at 3.00 Å"}, "shortest_distances_of_other_pairs_Å": {"Li–Li": 3.24}, "lowest_mixture_of_other_formulas": [{"formula": "Li2NpBr6", "space_group": "P-31c", "share_of_atoms": 0.75, "formation_energy_eV_per_atom": -1.693, "structure_is_by_analogy": true}, {"formula": "SrBr2", "space_group": "Pnma", "share_of_atoms": 0.25, "formation_energy_eV_per_atom": -2.42, "structure_is_from": "the Materials Project"}], "energy_above_that_mixture_meV_per_atom": 39}, "structure": {"cell": {"a": 6.89, "b": 7.108, "c": 8.89, "alpha": 71.56, "beta": 89.7, "gamma": 78.99}, "sites": [["Li", "2i", 0.4624, 0.3555, 0.1748], ["Sr", "1a", 0, 0, 0], ["Np", "1b", 0, 0, 0.5], ["Br", "2i", 0.1095, 0.2525, 0.208], ["Br", "2i", 0.123, 0.2274, 0.6686], ["Br", "2i", 0.3678, 0.7544, 0.5483], ["Br", "2i", 0.4044, 0.7334, 0.0609]], "relaxed_in": "r²SCAN+U (U = 1 eV on Np)", "before_relaxation": {"source": "a calculated one from the Alexandria database", "space_group": "P-1", "cell": {"a": 7.011, "b": 7.352, "c": 8.976, "alpha": 71.37, "beta": 89.46, "gamma": 78.79}, "sites": [["Li", "2i", 0.4622, 0.3543, 0.1733], ["Sr", "1a", 0, 0, 0], ["Np", "1b", 0, 0, 0.5], ["Br", "2i", 0.1215, 0.2355, 0.2109], ["Br", "2i", 0.1246, 0.2169, 0.668], ["Br", "2i", 0.3573, 0.7515, 0.5552], ["Br", "2i", 0.3929, 0.7253, 0.0606]]}}, "notes_on_the_results": {"notes": ["Another state ties with parallel spins, which are shown by convention.", "The lowest orders that were compared lie within 1 meV per magnetic atom of each other, so in this method the crystal would order only below about 10 K, if at all, unless other pairs of spins couple more strongly.", "Through its 4 Br, Li shares an edge with 1 Li, and corners with 3 Sr and 2 Np. Through its 6 Br, Sr shares edges with 2 Np, and corners with 6 Li. Through its 6 Br, Np shares edges with 2 Sr, and corners with 4 Li.", "The formation energy is relative to bcc Li, fcc Sr (ferromagnetic in r²SCAN, unlike the real metal; the moments lower that metal by about 8 meV per Sr atom), Np's fitted energy and solid Br₂.", "The magnetic order is undecided, since the lowest states are too close to rank with confidence.", "Occupations of the f shells' natural orbitals, out of 1 for each spin, with U = 1 eV on Np: Np, majority 1.00 × 3, 0.20, 0.17, 0.13, 0.00 and minority 0.11, 0.10, 0.08, 0.03, 0.02 × 2, 0.00. These 5f orbitals are found without spin–orbit coupling, which would mix them, so the real states are combinations of them.", "The electrons with a U may settle in several states, and this is the lowest that a search found in this cell.", "The band gap runs from the top of the valence bands at Γ in the minority spin to the bottom of the conduction bands at the zone-boundary point k = (0, 0.5, 0.5) in the other. The least direct gap within one spin lies at the zone-boundary point k = (0, 0.5, 0). Here k is in the reciprocal axes of the conventional cell."]}, "run_times": {"relaxation_and_ground_state": ["The learned potential PET-OMat, first guess at the structure, which DFT may not use (12 atoms): 8 s on 4 vCPUs (AMD EPYC).", "r²SCAN+U single point, 12 runs (12 atoms): from 28 s (18 k-points, spin-polarised, light settings) to 3.5 min (24 k-points, spin-polarised) on 4 vCPUs (Intel Xeon), summing to 10 min.", "r²SCAN+U single point, 10 runs (spin-polarised): from 14 s (24 atoms, 9 k-points, light settings) to 2.9 min (24 atoms, 60 k-points) on 16 vCPUs (Intel Xeon), summing to 9.8 min.", "r²SCAN+U search for the lowest filling of the orbitals, 2 runs (12 atoms, 8 k-points, spin-polarised, light settings): 37 to 73 s each on 4 vCPUs (Intel Xeon).", "r²SCAN+U relaxation (12 atoms, 24 k-points, spin-polarised, 8 steps): 2.1 min on 16 vCPUs (Intel Xeon).", "r²SCAN+U single point with band energies, 3 runs (12 atoms, spin-polarised): from 19 s (18 k-points, bands at 17 k-points) to 2.1 min (120 k-points, bands at 105 k-points) on 16 vCPUs (Intel Xeon), summing to 4.0 min.", "r²SCAN+U+SOC single point with band energies (12 atoms, 18 k-points, bands at 17 k-points): 2.3 min on 16 vCPUs (Intel Xeon).", "Together these used 5.7 vCPU-hours."]}}